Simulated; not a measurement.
{"formula": "Bi12SiO20", "space_group": "I23", "property": "Seebeck coefficient against doping and temperature", "of": {"carriers": "holes"}, "method": {"name": "Boltzmann equation at a constant relaxation time, on r²SCAN's bands with spin–orbit coupling", "program": "The DFT code and BoltzTraP2 26.3.1"}, "notes": ["BoltzTraP2 interpolated the bands from 55 k-points that symmetry leaves distinct, and misses further points near the edges by about 2 meV.", "Each mass is that of one parabolic band with as many holes and the same conductivity or Seebeck coefficient.", "While one sign of carrier conducts, the coefficient depends on how the relaxation time changes with energy, and not on its length. The second set of values has scattering in proportion to the density of states, which in doped crystals missed measurements by more, nearly always falling short, and sometimes had the wrong sign.", "The highest power factor is sought among the dopings of 10¹⁷ to 10²¹ per cm³ that give the coefficient the carriers' own sign, and leave the Fermi level within 0.5 eV of the gap.", "Doping only moves the Fermi level in the static crystal's bands, which is crude at 10²¹ per cm³. Phonon drag and polarons are left out, and whether the crystal can be so doped or so heated isn't calculated.", "The remaining notes are on the crystal's structure and ground state.", "With spin–orbit coupling a gap in r²SCAN is usually too narrow, so it needn't be nearer the real one than the gap without."], "caution": "Some of these results are doubtful; see the notes after them.", "structure": {"cell": {"a": 10.147}, "sites": [["Bi", "24f", 0.0162, 0.1759, 0.3178], ["Si", "2a", 0, 0, 0], ["O", "8c", 0.1972, 0.1972, 0.1972], ["O", "8c", 0.4061, 0.4061, 0.4061], ["O", "24f", 0.0136, 0.3667, 0.7503]], "relaxed_in": "r²SCAN", "starting_structure": "a measured one from the Crystallography Open Database"}, "values": {"net_doping_per_cm3": [1e+18, 1e+19, 1e+20, 1e+21], "seebeck_coefficient_microvolt_per_K": {"300 K": [634, 436, 243, 84], "600 K": [724, 526, 329, 145], "900 K": [769, 570, 373, 179]}, "seebeck_coefficient_with_scattering_by_density_of_states_microvolt_per_K": {"300 K": [570, 373, 182, 20], "600 K": [661, 463, 266, 84], "900 K": [718, 520, 323, 134]}, "conductivity_over_relaxation_time_1e18_per_ohm_m_s": {"300 K": [0.015, 0.15, 1.5, 11], "600 K": [0.01, 0.1, 0.99, 7.9], "900 K": [0.007, 0.07, 0.69, 5.9]}, "fermi_level_below_the_valence_band_top_eV": {"300 K": [-0.13, -0.07, 0.0, 0.09], "600 K": [-0.32, -0.2, -0.08, 0.06], "900 K": [-0.55, -0.37, -0.19, 0.01]}, "conductivity_mass_in_electron_masses": {"300 K": [1.8, 1.8, 1.9, 2.5], "600 K": [2.8, 2.8, 2.9, 3.5], "900 K": [4.0, 4.0, 4.1, 4.8]}, "seebeck_mass_in_electron_masses": {"300 K": [3.0, 3.0, 3.0, 2.9], "600 K": [3.0, 3.0, 3.0, 2.9], "900 K": [2.8, 2.8, 2.8, 2.7]}, "highest_power_factor_over_relaxation_time_1e10_W_per_m_K2_s": {"300 K": 11, "600 K": 18, "900 K": 19}, "doping_at_that_power_factor_per_cm3": {"300 K": 3e+20, "600 K": 6e+20, "900 K": 9e+20}, "seebeck_coefficient_at_that_power_factor_microvolt_per_K": {"300 K": 160, "600 K": 182, "900 K": 191}, "gap_of_these_bands_eV": 2.56}, "ground_state": {"method": "r²SCAN", "program": "dft", "energy_above_hull_meV_per_atom": 0, "magnetic_order": "none"}, "notes_on_the_results": {"notes": ["The bands have a gap of 2.56 eV, against a gap of 2.91 eV without spin–orbit coupling.", "Within 0.3 eV of their top, the valence bands have maxima at Γ (one valley, shared by 3 bands).", "The remaining notes are on the crystal's structure and ground state.", "The ground state's band edges weren't searched for again with spin–orbit coupling, so its gap with that may be too wide.", "Without spin–orbit coupling, a wide gap in r²SCAN of an oxide of Bi is typically within about 10% of the measured edge of absorption."], "on_the_method": {"known_error": "In our only tests with gaps over 1 eV in r²SCAN, on three oxides and TiCoSb, whose gaps reach 2.2 eV, it fell short of all 14 measured coefficients, typically by a third."}}, "run_times": {"this_property": ["r²SCAN+SOC single point with band energies, 3 runs (33 atoms, 3×3×3 k-mesh): from 32 s (bands at 4 k-points) to 3.4 min (bands at 76 k-points) on 16 vCPUs (AMD EPYC), summing to 4.6 min.", "BoltzTraP2, band interpolation and Boltzmann transport (33 atoms, 36 bands, 55 irreducible k-points): 5 s on 4 vCPUs (AMD EPYC).", "BoltzTraP2, band interpolation and search for valleys (33 atoms, 36 bands, 55 irreducible k-points): 2 s on 4 vCPUs (AMD EPYC).", "Together these used 74 vCPU-minutes."]}}